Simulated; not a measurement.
{"series": "CH3N(CH3)CH2CHN(CH3)CH3* → CH3N(CH3)CHCHN(CH3)CH3* + H*, on the clean faces of conductors", "what_changes": "the face", "about": "These values are gathered from the members' own records, and the series may have further members that aren't given here. A pair of members is compared in the methods that have both. The methods disagree on it if two put it in opposite orders, each by more than any stated margin, and it's otherwise too close to tell if one is within that margin. Signs are counted likewise. A percentage is null where the mean size is within the margin. Agreement between methods doesn't show that they're right.", "quantities": [{"quantity": "the reaction's energy, in eV", "methods_and_checks": ["Plane-wave PAW DFT. rev-vdW-DF2 made the structures and vibrations, from starts that learned potentials proposed, and r²SCAN+rVV10, optB88-vdW and RPBE are single points on those structures. optB88-vdW is close kin to rev-vdW-DF2, so their agreement shows little, and RPBE has no dispersion, so it binds large fragments too weakly. A star marks what is adsorbed. Each fragment is alone in its cell on a clean face, where a film that grows is crowded and rough. Energies are electronic, with no zero-point energy unless they say so. Against 9 binding energies of H, O and small molecules on Ru, Rh and Ir, derived from measurements, the mean absolute error was 0.33 eV (29% of the mean size) in rev-vdW-DF2, 0.49 (43%) in r²SCAN+rVV10, 0.33 (29%) in optB88-vdW and 0.29 (25%) in RPBE. In rev-vdW-DF2, all of them were too strong. RPBE's error is mostly that of NH₃ and two alkanes, which it binds too weakly or not at all. In rev-vdW-DF2, 7 differences between them of over 0.2 eV (0.61 on average) were 25% off, and 100% had the right sign. So rev-vdW-DF2 missed our pass mark (0.2 eV and 25%, with differences under 50% off and 85% right in sign). Trends between faces are barely tested. No measured case had a halogen, a precursor or a large ligand, or was on Mo or a compound."], "members": [{"member": "Co(0001)", "rev-vdW-DF2": -0.29, "r²SCAN+rVV10": -0.23, "optB88-vdW": -0.18, "RPBE": -0.09}, {"member": "δ-Ni₂Si(100)", "rev-vdW-DF2": 0.19, "r²SCAN+rVV10": 0.25, "optB88-vdW": 0.23, "RPBE": 0.13}], "agreement": {"margin": 0.05, "all methods but RPBE": {"on_each_member's_sign": {"agree": 2, "disagree": 0}, "on_each_pair's_order": {"agree": 1, "disagree": 0}}, "all methods": {"on_each_member's_sign": {"agree": 2, "disagree": 0}, "on_each_pair's_order": {"agree": 1, "disagree": 0}}, "r²SCAN+rVV10 against rev-vdW-DF2": {"on_each_member's_sign": {"agree": 2, "disagree": 0}, "on_each_pair's_order": {"agree": 1, "disagree": 0}, "mean_difference": 0.06, "mean_absolute_difference_as_percent_of_the_mean_size": 25.0, "mean_absolute_difference_in_changes_between_members_as_percent_of_their_mean_size": 0.0}, "optB88-vdW against rev-vdW-DF2": {"on_each_member's_sign": {"agree": 2, "disagree": 0}, "on_each_pair's_order": {"agree": 1, "disagree": 0}, "mean_difference": 0.075, "mean_absolute_difference_as_percent_of_the_mean_size": 31.2, "mean_absolute_difference_in_changes_between_members_as_percent_of_their_mean_size": 14.6}, "RPBE against rev-vdW-DF2": {"on_each_member's_sign": {"agree": 2, "disagree": 0}, "on_each_pair's_order": {"agree": 1, "disagree": 0}, "mean_difference": 0.07, "mean_absolute_difference_as_percent_of_the_mean_size": 54.2, "mean_absolute_difference_in_changes_between_members_as_percent_of_their_mean_size": 54.2}}}, {"quantity": "the barrier, as the rise from the reactants to the highest of them, the top and the products, in eV", "methods_and_checks": ["Plane-wave PAW DFT. rev-vdW-DF2 made the structures and vibrations, from starts that learned potentials proposed, and r²SCAN+rVV10, optB88-vdW and RPBE are single points on those structures. optB88-vdW is close kin to rev-vdW-DF2, so their agreement shows little, and RPBE has no dispersion, so it binds large fragments too weakly. A star marks what is adsorbed. Each fragment is alone in its cell on a clean face, where a film that grows is crowded and rough. Energies are electronic, with no zero-point energy unless they say so. Against 15 barriers of small molecules on Ru, Rh, Ir and NiAl, derived from measurements (three are those of functionals that match molecular beams, one of them RPBE), the mean absolute error was 0.41 eV (46% of the mean size) in rev-vdW-DF2, 0.50 (55%) in r²SCAN+rVV10, 0.35 (39%) in optB88-vdW and 0.16 (18%) in RPBE. On average rev-vdW-DF2 put the 7 from the gas 0.56 eV (77%) too low, the 5 splittings on the surface 0.29 eV (31%) too low and the 3 recombinations 0.28 eV (22%) too high. In rev-vdW-DF2, 29 differences between them of over 0.2 eV (0.87 on average) were 58% off, and 86% had the right sign. So rev-vdW-DF2 missed our pass mark (0.2 eV and 25%, with differences under 50% off and 85% right in sign). RPBE met it. Trends between faces are barely tested. No measured case had a halogen, a precursor or a large ligand, or was on Mo or a silicide."], "members": [{"member": "Co(0001)", "rev-vdW-DF2": 0.43, "r²SCAN+rVV10": 0.51, "optB88-vdW": 0.57, "RPBE": 0.62}, {"member": "δ-Ni₂Si(100)", "rev-vdW-DF2": 0.94, "r²SCAN+rVV10": 1.02, "optB88-vdW": 1.0, "RPBE": 0.9}], "agreement": {"margin": 0.05, "all methods but RPBE": {"on_each_member's_sign": {"agree": 2, "disagree": 0}, "on_each_pair's_order": {"agree": 1, "disagree": 0}}, "all methods": {"on_each_member's_sign": {"agree": 2, "disagree": 0}, "on_each_pair's_order": {"agree": 1, "disagree": 0}}, "r²SCAN+rVV10 against rev-vdW-DF2": {"on_each_member's_sign": {"agree": 2, "disagree": 0}, "on_each_pair's_order": {"agree": 1, "disagree": 0}, "mean_difference": 0.08, "mean_absolute_difference_as_percent_of_the_mean_size": 11.7, "mean_absolute_difference_in_changes_between_members_as_percent_of_their_mean_size": 0.0}, "optB88-vdW against rev-vdW-DF2": {"on_each_member's_sign": {"agree": 2, "disagree": 0}, "on_each_pair's_order": {"agree": 1, "disagree": 0}, "mean_difference": 0.1, "mean_absolute_difference_as_percent_of_the_mean_size": 14.6, "mean_absolute_difference_in_changes_between_members_as_percent_of_their_mean_size": 15.7}, "RPBE against rev-vdW-DF2": {"on_each_member's_sign": {"agree": 2, "disagree": 0}, "on_each_pair's_order": {"agree": 1, "disagree": 0}, "mean_difference": 0.075, "mean_absolute_difference_as_percent_of_the_mean_size": 16.8, "mean_absolute_difference_in_changes_between_members_as_percent_of_their_mean_size": 45.1}}}]}